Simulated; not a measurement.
{"formula": "PdCu6Au", "space_group": "P4/mmm", "property": "relaxed structure and formation energy", "method": {"name": "r²SCAN", "program": "dft", "known_error": "On alloys and other crystals with few anions or none in our tests, it missed measured formation enthalpies by 0.05 eV per atom and volumes by 1.5% on average. Its competing phases and elements may have used any of our builds. Put on one zero, their energies agreed within 0.13 meV per atom in nine of ten, but about one magnetic run in fifty ended in another state."}, "notes": ["A learned potential took the relaxation's first steps, and DFT finished it. No distortion of lower symmetry was looked for, except any that an order of spins or orbitals brings, so the crystal may be unstable against one.", "The values with spin–orbit coupling rest on a further run, with no atom moved. All the others leave it out.", "The hull is built from a list of measured and predicted phases of these elements, in the same method. Most of those were relaxed by a learned potential and then loosely by DFT, which in a few left the potential's cell as it was.", "In our tests the cohesive energies of 22 transition metals missed by 0.4 eV per atom on average, and a compound carries its elements' errors in proportion.", "The states at the Fermi level are averaged over about 0.1 eV.", "A label such as Cu1 counts that element's sites, in the structure's order.", "The formation energy is relative to fcc Pd (ferromagnetic in r²SCAN, unlike the real metal; the moments lower that metal by about 10 meV per Pd atom), fcc Cu and fcc Au.", "Our list of phases has no other structure of this formula, so none was compared."], "structure": {"cell": {"a": 3.706, "c": 7.388}, "sites": [["Pd", "1a", 0, 0, 0], ["Cu", "1c", 0.5, 0.5, 0], ["Cu", "1d", 0.5, 0.5, 0.5], ["Cu", "4i", 0, 0.5, 0.2451], ["Au", "1b", 0, 0, 0.5]], "relaxed_in": "r²SCAN", "before_relaxation": {"source": "a calculated one from the Alexandria database", "space_group": "P4/mmm", "cell": {"a": 3.762, "c": 7.45}, "sites": [["Pd", "1a", 0, 0, 0], ["Cu", "1c", 0.5, 0.5, 0], ["Cu", "1d", 0.5, 0.5, 0.5], ["Cu", "4i", 0, 0.5, 0.2452], ["Au", "1b", 0, 0, 0.5]]}}, "values": {"formation_energy_eV_per_atom": -0.079, "energy_above_hull_meV_per_atom": 0, "cohesive_energy_eV_per_atom": 3.94, "band_gap_eV": 0.0, "states_at_fermi_level_per_eV_per_atom": 0.24, "unenhanced_sommerfeld_coefficient_mJ_per_K2_per_mol_of_atoms": 0.56, "density_g_per_cm3": 11.2, "volume_Å3_per_atom": 12.69, "magnetic_order": "none", "formation_energy_with_spin_orbit_eV_per_atom": -0.086, "band_gap_with_spin_orbit_eV": 0.0, "states_at_fermi_level_with_spin_orbit_per_eV_per_atom": 0.24, "dimensions_of_bonding": 3, "is_polar": false, "nearest_neighbours_Å": {"Cu–Cu": 2.59, "Pd–Cu": 2.59, "Cu–Au": 2.62}, "neighbours": {"Pd": "12 Cu (8 at 2.59 and 4 at 2.62 Å) [cuboctahedron]", "Cu1": "8 Cu at 2.59 Å and 4 Pd at 2.62 Å [cuboctahedron]", "Cu2": "4 Au at 2.62 Å and 8 Cu at 2.64 Å [cuboctahedron]", "Cu3": "2 Pd at 2.59 Å, 8 Cu (2 at 2.59, 4 at 2.62 and 2 at 2.64 Å) and 2 Au at 2.64 Å [cuboctahedron]", "Au": "12 Cu (4 at 2.62 and 8 at 2.64 Å) [cuboctahedron]"}, "shortest_distances_of_other_pairs_Å": {"Pd–Au": 3.69, "Pd–Pd": 3.71, "Au–Au": 3.71}, "lowest_mixture_of_other_formulas": [{"formula": "PdCu9Au2", "space_group": "P4/mmm", "share_of_atoms": 0.5, "formation_energy_eV_per_atom": -0.067, "structure_is_from": "Alexandria"}, {"formula": "Pd2Cu9Au", "space_group": "P4/mmm", "share_of_atoms": 0.5, "formation_energy_eV_per_atom": -0.085, "structure_is_from": "Alexandria"}], "energy_above_that_mixture_meV_per_atom": -4}, "notes_on_the_results": {"notes": ["The relaxed crystal is itself among the listed phases, one from Alexandria.", "No lower state came from starting with parallel spins."]}, "run_times": {"relaxation_and_ground_state": ["The learned potential PET-MAD, first guess at the structure, which DFT may not use (8 atoms): 14 s on 4 vCPUs (AMD EPYC).", "r²SCAN single point, 5 runs (8 atoms): from 7 s (294 k-points, light settings) to 19 s (968 k-points) on 4 vCPUs (AMD EPYC), summing to 63 s.", "r²SCAN relaxation (8 atoms, 384 k-points, 8 steps): 20 s on 4 vCPUs (AMD EPYC).", "r²SCAN relaxation (8 atoms, 968 k-points, 4 steps): 10 s on 16 vCPUs (AMD EPYC).", "r²SCAN single point with band energies (8 atoms, 432 k-points, bands at 205 k-points): 24 s on 4 vCPUs (AMD EPYC).", "r²SCAN single point with density of states (8 atoms, 216 k-points, 1,728-point k-mesh for the density of states): 19 s on 4 vCPUs (AMD EPYC).", "r²SCAN+SOC single point with density of states (8 atoms, 216 k-points, 1,728-point k-mesh for the density of states): 22 s on 16 vCPUs (AMD EPYC).", "Together these used 18 vCPU-minutes."]}}